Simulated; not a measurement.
{"formula": "TbAgSn", "space_group": "P6_3mc", "property": "band gap", "method": {"name": "HSE06, without phonons or spin–orbit coupling", "program": "our DFT code", "known_error": "In our tests HSE06 closed several narrow gaps, of up to 0.3 eV, and an optical one of 0.75 eV. A zero can also be false where the real crystal has a lower symmetry."}, "notes": ["The remaining notes are on the crystal's structure and ground state.", "Tb is calculated as trivalent, with its 4f electrons held in the core, so their moment and levels are left out. Its PAW file is pslibrary's, regenerated with an added f projector that was set by agreement with VASP.", "The ground state's values with spin–orbit coupling are our DFT code's without it, plus the changes that VASP finds in r²SCAN, since our DFT code can't add it with our PAW files that hold 4f electrons in the core."], "structure": {"cell": {"a": 4.707, "c": 7.444}, "sites": [["Tb", "2a", 0, 0, 0], ["Ag", "2b", "1/3", "2/3", 0.1846], ["Sn", "2b", "1/3", "2/3", 0.78]], "relaxed_in": "r²SCAN", "starting_structure": "a calculated one from the Materials Project"}, "values": {"band_gap_eV": 0.0}, "ground_state": {"method": "r²SCAN", "program": "our DFT code", "energy_above_hull_meV_per_atom": 0, "band_gap_eV": 0.0, "band_gap_with_spin_orbit_eV": 0.0, "magnetic_order_without_4f_moments": "none"}, "run_times": {"this_property": ["Our DFT code, HSE06 single point with band energies (6 atoms, 144 k-points, bands at 1 k-point): 40 s on 16 vCPUs (AMD EPYC)."]}}